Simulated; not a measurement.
{"formula": "TlSnF7", "space_group": "P2_1/c", "property": "spin–orbit splittings at the band edges", "method": {"name": "r²SCAN with spin–orbit coupling", "program": "dft", "known_error": "In our tests on 11 semiconductors with no atom heavier than tellurium, r²SCAN's split-off energies were typically 5% under the measured ones (in Carrier and Wei, arXiv:cond-mat/0403409), while its gaps are usually too narrow, and its spin splittings have had only one test against measurement (Sakano et al., arXiv:1205.3005)."}, "notes": ["The bands, and so the gap, were made self-consistent with spin–orbit coupling, with no atom moved.", "The crystal has an inversion, which with time reversal keeps every level twofold, so no band's spins are split.", "Coordinates of k are in the reciprocal axes of the conventional cell.", "The remaining notes are on the crystal's structure and ground state.", "The gap of a halide in r²SCAN is typically 25 to 35% too narrow, by our tests."], "values": {"r²SCAN_gap_without_the_coupling_eV": 2.88, "r²SCAN_gap_with_the_coupling_eV": 2.9, "valence_top_at": "near k = (0.42, 0, −0.08)", "conduction_bottom_at": "Γ", "valence_spin_splitting_meV": 0, "valence_spin_splitting_coefficient_α_eV_Å": 0, "conduction_spin_splitting_meV": 0, "conduction_spin_splitting_coefficient_α_eV_Å": 0}, "structure": {"cell": {"a": 8.75, "b": 5.446, "c": 11.926, "beta": 117.52}, "sites": [["Tl", "4e", 0.1855, 0.24, 0.2644], ["Sn", "4e", 0.271, 0.7391, 0.0428], ["F", "4e", 0.0183, 0.7441, 0.9505], ["F", "4e", 0.0394, 0.6051, 0.7297], ["F", "4e", 0.2646, 0.5463, 0.1819], ["F", "4e", 0.2642, 0.0755, 0.4574], ["F", "4e", 0.2827, 0.0315, 0.1436], ["F", "4e", 0.2922, 0.5618, 0.4137], ["F", "4e", 0.4764, 0.2071, 0.3666]], "relaxed_in": "r²SCAN", "starting_structure": "a calculated one from the Materials Project"}, "ground_state": {"method": "r²SCAN", "program": "dft", "energy_above_hull_meV_per_atom": 0, "magnetic_order": "none"}, "notes_on_the_results": {"notes": ["Without the coupling, neither edge is a threefold level that lies clear of the other bands, so no split-off energy is given."]}, "run_times": {"this_property": ["r²SCAN+SOC single point with band energies (36 atoms, 24 k-points, with a search for the band edges over many further k-points): 36 s on 16 vCPUs (AMD EPYC)."]}}